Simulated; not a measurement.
{"formula": "Mn2CoPt", "space_group": "P4/mmm", "property": "magnetic ground state among collinear orders", "method": {"name": "r²SCAN", "program": "dft", "known_error": "On metals of V to Ni other than oxides and halides in our tests, it told rightly whether a magnet has a net moment or is an antiferromagnet in 82 of 96, made strong magnets' net moments 14% too large on average, and gave moments to 13 of 22 that have no magnetic order. Its competing phases and elements may have used any of our builds. Put on one zero, their energies agreed within 0.13 meV per atom in nine of ten, but about one magnetic run in fifty ended in another state."}, "notes": ["The moments are spins alone, and a site's is that within a sphere whose radius is about 0.4 of its atom's shortest bond.", "The values with spin–orbit coupling rest on a further run, with no atom moved and the spins started along c. All the others leave it out.", "The polarisation is averaged over about 0.1 eV.", "Moments that are too large can reverse the polarisation's sign, as they do in iron.", "r²SCAN puts the magnetic metals Cr, Fe and Co too low in energy beside many of their compounds, so one that has been made can seem unstable, most of all where that element is among its competing phases.", "In our tests r²SCAN made most magnetic metals' net moments too large, a few by over half. A weak moment can be several times too large, and even a large one may not be real.", "r²SCAN's large moments on Mn made several metals' volumes over 5% too large in our tests."], "caution": "Some of these results are doubtful; see the notes after them.", "values": {"magnetic_order": "ferromagnetic", "kind_of_order_is_decided_in_this_method": true, "net_moment_μB_per_formula_unit": 9.06, "magnetisation_T": 1.98, "site_moments_μB": {"Mn": 3.59, "Co": 1.57, "Pt": 0.4}, "spin_polarisation_at_fermi_level_percent": 77, "with_spin_orbit": {"sizes_of_spin_moments_μB": {"Mn": 3.58, "Co": 1.57, "Pt": 0.4}, "net_spin_moment_μB_per_formula_unit": 9.04}, "without_it_on_the_same_k_points": {"sizes_of_spin_moments_μB": {"Mn": 3.59, "Co": 1.57, "Pt": 0.4}, "net_spin_moment_μB_per_formula_unit": 9.06}, "list_of_orders": [{"order": "parallel spins", "energy_meV_per_magnetic_atom": 0}, {"order": "spins opposed in none of the Co–Mn pairs at 2.51 Å, none of the Mn–Mn pairs at 2.77 Å and all at 3.32 Å", "energy_meV_per_magnetic_atom": 39}, {"order": "spins opposed in half of the Co–Mn pairs at 2.51 Å, none of the Mn–Mn pairs at 2.77 Å and none at 3.32 Å", "energy_meV_per_magnetic_atom": 165}]}, "structure": {"cell": {"a": 2.956, "c": 6.087}, "sites": [["Mn", "2g", 0, 0, 0.2275], ["Co", "1c", 0.5, 0.5, 0], ["Pt", "1d", 0.5, 0.5, 0.5]], "relaxed_in": "r²SCAN", "starting_structure": "a calculated one from the Alexandria database"}, "ground_state": {"method": "r²SCAN", "program": "dft", "energy_above_hull_meV_per_atom": 48}, "notes_on_the_results": {"notes": ["By their coarse meshes of k-points, the list's energies can be several meV off.", "This is the lowest state found from 15 collinear starts. The list's distances and energies, per Mn or Co atom, are from rougher runs with fewer k-points, on the structure relaxed from parallel spins. With the two compared states relaxed and with the full k-points, the best other state lies 34 meV per Mn or Co atom higher. The list leaves out further states, from +172 up."]}}